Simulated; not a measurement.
{"formula": "Yb3AuIn3Ge2", "space_group": "P-62m", "property": "electric field gradients and quadrupole couplings", "method": {"name": "r²SCAN", "program": "dft", "known_error": "These runs use's own PAW data, which differ from the ground state's."}, "notes": ["The gradients are for atoms at rest. Vzz is the tensor's principal value of largest size. A coupling is the size of eQVzz/h, for the isotope's tabulated quadrupole moment Q (Stone, IAEA, INDC(NDS)-0833, 2021).", "Spin–orbit coupling is left out, which can move the gradients at and beside Yb, Au and In. In our tests it moved some heavy elements' by next to nothing, and Bi's in Bi₂Se₃ by over half.", "The remaining notes are on the crystal's structure and ground state.", "r²SCAN binds trivalent Yb too weakly, by about 0.6 eV for each Yb atom beyond its usual error, and divalent YbCl₂ by 0.4, in our tests against measurement. It also puts Yb's filled 4f levels too high, which narrows the gap of a compound of divalent Yb or closes it."], "caution": "Some of these results are doubtful; see the notes after them.", "values": {"sites": {"Yb": {"Vzz_1e21_V_per_m2": null}, "Au": {"Vzz_1e21_V_per_m2": -1.99, "asymmetry": 0.0, "Vzz_axis": "along c", "isotope": "197Au", "quadrupole_coupling_size_MHz": 26.3, "highest_NQR_line_MHz": 13.2}, "In": {"Vzz_1e21_V_per_m2": -8.95, "asymmetry": 0.12, "isotope": "115In", "quadrupole_coupling_size_MHz": 167, "highest_NQR_line_MHz": 27.8}, "Ge": {"Vzz_1e21_V_per_m2": -12.7, "asymmetry": 0.0, "isotope": "73Ge", "quadrupole_coupling_size_MHz": 60.0, "highest_NQR_line_MHz": 10.0}}}, "structure": {"cell": {"a": 7.343, "c": 4.396}, "sites": [["Yb", "3f", 0.4174, 0, 0], ["Au", "1a", 0, 0, 0], ["In", "3g", 0.7503, 0, 0.5], ["Ge", "2d", "1/3", "2/3", 0.5]], "relaxed_in": "r²SCAN", "starting_structure": "a measured one from the Crystallography Open Database"}, "ground_state": {"method": "r²SCAN", "program": "dft", "energy_above_hull_meV_per_atom": 0, "magnetic_order": "none"}, "notes_on_the_results": {"notes": ["In 10²¹ V/m², Vzz comes out as −4.49 (asymmetry 0.48) at Yb. That isn't given as a value, since the f shell may be partly filled, and this calculation can't be relied on for which of its orbitals are filled.", "By Löwdin's projections in the DFT code, Au's d orbitals hold 9.55 electrons, and dxy + dx²−y² − (dxz + dyz)/2 − dz² is +0.04, with z along the axis of Vzz. These counts move charge from anions to cations, so they compare only between sites with like neighbours, and to about 0.03 electron. A positive imbalance makes Vzz more positive, but uneven p orbitals, which aren't counted, often outweigh it.", "The gradient at Au is less sure than the known error says. Those of linear gold(I) were 11 to 38% too small, and those of square-planar gold(III) up to 1.9 mm/s off, most of all where the measured one is near zero.", "At In and Ge, a coarser mesh of k-points may change the gradient by up to a quarter, or by 0.04 × 10²¹ V/m² where it is small.", "The remaining notes are on the crystal's structure and ground state.", "Spin–orbit coupling takes the ground state's density of states at the Fermi level from 0.39 to 0.94 per eV per atom. So large a change may come from a sharp peak, and is then unreliable."]}, "run_times": {"this_property": ["r²SCAN single point with electric field gradients (9 atoms, 2,299 k-points): 2.6 min on 4 vCPUs (Intel Xeon).", "r²SCAN single point with electric field gradients on a coarser k-mesh as a check (9 atoms, 1,215 k-points): 42 s on 4 vCPUs (Intel Xeon).", "r²SCAN single point (9 atoms, 539 k-points): 55 s on 4 vCPUs (AMD EPYC).", "Together these used 17 vCPU-minutes."]}}